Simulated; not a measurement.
{"formula": "La3Cu3Sb4", "space_group": "I-43d", "property": "point defect", "of": {"defect": "Te on Sb's site"}, "method": {"name": "HSE06 supercell at one k-point, with the atoms held where r²SCAN left them after a search in PBEsol, and corrected for its size", "program": "VASP 6.6.1, with our DFT code for the band gap and the permittivities, and pydefect 0.10.1 for the correction"}, "notes": ["Only the nearest neighbours are listed, so longer bonds may be left out.", "A shallow level's depth isn't the hybrid's own, since the model takes its mass and permittivity from the study in r²SCAN."], "caution": "Some of these results are doubtful; see the notes after them.", "values": {"host_band_gap_eV": 0.54, "stable_charges": [1, 0], "transition_levels": [{"charges": "+1/0", "above_valence_band_eV": 0.54, "below_conduction_band_eV": 0.0, "kind": "shallow donor"}]}, "structure": {"cell": {"a": 9.888}, "sites": [["La", "12a", 0.375, 0, 0.25], ["Cu", "12b", 0.875, 0, 0.25], ["Sb", "16c", 0.0779, 0.0779, 0.0779]], "relaxed_in": "r²SCAN", "starting_structure": "a calculated one from the Materials Project"}, "ground_state": {"method": "r²SCAN", "program": "our DFT code", "energy_above_hull_meV_per_atom": 0, "magnetic_order": "none"}, "notes_on_the_results": {"notes": ["Charges from +1 to −1 were calculated, in a supercell of 60 atoms whose images lie 9.9 Å apart. There, at one mean-value k-point, away from Γ, VASP relaxed ten defect structures with PBEsol, and then, with r²SCAN, the best at each charge that the defect held. A relaxation stops, often at its first step in the second functional, once it is predicted to gain under 4 meV more in the first or 8 meV in the second, and that gain is counted. One that runs out of steps may have up to 50 meV left. The size correction (after Kumagai and Oba) uses a static permittivity of 25, from our DFT code's perturbation theory with r²SCAN. That functional gives this crystal a direct gap of only 0.43 eV, so the permittivity is a rough one, from a coarse k-mesh that avoids the points of high symmetry.", "VASP then ran HSE06 on two of the defect's structures and on the perfect cell, with the atoms held. Those are the states that were stable in r²SCAN or might become so, and the hybrid hasn't tested any other charge. The valence-band top is the perfect cell's highest level, moved by r²SCAN's step from its k-point to the true top, and the gap of 0.5 eV is HSE06's by our DFT code. These values leave out spin–orbit coupling, which narrows the ground state's gap by 0.10 eV.", "As the Fermi level rises through the gap, the defect's charge goes from +1 to 0. (+1/0) is shallow: no deeper state of its electron was found, and a hydrogen-like model with a calculated band mass of 0.29 free-electron masses binds it by under 0.01 eV. No negative state was found to be stable in the gap.", "Counting from the valence-band top, the study from r²SCAN's energies, in the same gap, has (+1/0) shallow, under 0.01 eV from the conduction-band bottom by a hydrogen-like model.", "At a charge of +1, it has 3 Cu at 2.80 Å and 6 La at 3.36 to 3.53 Å, where Sb had 3 Cu at 2.74 Å and 6 La at 3.36 to 3.48 Å.", "In HSE06 some of the charge is in a band at a charge of 0, so that state is left out.", "Much of the conduction-band bottom lies on La, whose 4f levels r²SCAN misplaces, so the defect's levels are less sure than usual. At a charge of −1 the extra electrons spread widely from each of the search's usual starting structures that settled in PBEsol, whose conduction band lies too low. So four distorted starting structures were relaxed again at a k-point where that band lies 0.36 eV higher. None gave a settled structure with those electrons localised in the gap. A DX centre isn't ruled out.", "These further numbers aren't settled. A state at a charge of 0 isn't counted, since some of the charge is in a band. If it is counted, then by HSE06's own states, at +1 and 0, (+1/0) lies 0.42 eV inside the conduction band. The energy of so spread an electron depends on the cell. At its one k-point, the perfect crystal's lowest empty level lies 0.61 eV above the conduction-band bottom, and the electron gains up to 0.09 eV by exchange with itself.", "The remaining notes are on the crystal's structure and ground state.", "The ground state's band edges weren't searched for again with spin–orbit coupling, so its gap with that may be too wide.", "In r²SCAN, a gap as narrow as this crystal's is often half the real one, or less."], "on_the_method": {"known_error": "Twenty donors' levels were 0.13 eV from measured ones on average, but the eight deeper than 0.1 eV were 0.3 off and the worst 1.2."}}, "run_times": {"this_property": ["Our DFT code, r²SCAN single point (20 atoms, 3×3×3 k-mesh): 12 s on 4 vCPUs (Intel Xeon 6975P-C).", "Our DFT code, HSE06 single point with band energies (20 atoms, 32 k-points, bands at 1 k-point): 5.2 min on 16 vCPUs (Intel Xeon).", "Our DFT code, r²SCAN single point with band energies (20 atoms, 4×4×4 k-mesh, bands at 4 k-points): 39 s on 4 vCPUs (Intel Xeon).", "Our DFT code, r²SCAN DFPT permittivity and Born charges with their ground state (20 atoms, 3×3×3 k-mesh): 15 min on 16 vCPUs (Intel Xeon).", "Our DFT code, r²SCAN DFPT Γ-point phonons with their ground state (20 atoms, 3×3×3 k-mesh): 24 min on 16 vCPUs (AMD EPYC).", "pydefect, finite-size charge corrections, 10 runs: 2 to 3 s each on 4 vCPUs (AMD EPYC), summing to 24 s.", "Its runs, timed or not, include those on the perfect crystal, and the semilocal search for the defect's structures."]}}